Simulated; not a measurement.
{"formula": "Rb2USb3O12", "space_group": "R-3m", "property": "orbital make-up of the electronic states", "method": {"name": "r²SCAN, with Löwdin's projections of the states", "program": "our DFT code", "known_error": "In our tests on 61 crystals, our DFT code and VASP agreed within 0.05 eV on a centre and 1 point on a share nine times in ten, but another choice of orbitals often changes a share by 10 to 60% of itself, and typically moves a centre by 0.1 eV, or by 0.3 for an early metal's d and 0.7 for a metal's p."}, "notes": ["Our DFT code projects the states on free atoms' orbitals, made orthogonal by Löwdin's method, and our own script averages over energy, so counts and shares are approximate.", "A shell's centre is the mean energy of the middle 80% of its filled states, over all its element's atoms, and its marks are the means around their 10% and 90% points. Its count includes its share of the bonds, so a formally empty shell has one too.", "What a shell has below the lowest energy that is counted, as in the 2s bands of N, O and F, is left out, so its count can be short.", "Energies are from the Fermi level, and states are counted down to −12 eV, or −17 for Rb 4p and Sb 5s. A shell may have gaps between its marks, so its centre is a mean and needn't be a level. Weight in a distant band can pull a mark far out, and the centre too.", "In reality the 5f states of U are much changed by spin–orbit coupling and by correlation, which are left out, so their figures are only a rough guide.", "Densities of states are of both spins, and are converged to about 5%, except beside narrow peaks and in dips. Those at the Fermi level are averaged over about 0.1 eV, so beside a steep edge they take in its tail.", "The empty d shell of Rb isn't projected on, though those of Ca, Sr and Ba are. So the other atoms' figures take in part of that weight, and can read up to about a fifth higher than they would beside one of those three.", "The rest of the states lies in shells that aren't named, such as most elements' outer s, or in no orbital, as between the atoms. Most metals' empty p shells aren't projected on, so their neighbours' counts and shares take in part of that weight.", "The d shell of U is wide enough to take in part of the neighbours' states, so its weight in the filled states and at the Fermi level can be too high.", "These states are calculated without spin–orbit coupling, which would split Rb 4p and Sb 5p.", "The remaining notes are on the crystal's structure and ground state.", "Without a U, r²SCAN can turn an insulating oxide or halide with moments into a metal.", "r²SCAN can give a metal moments that are too large, or that the real one lacks, and can choose the wrong order."], "caution": "The crystal's structure or ground state is in some doubt; see the notes after the results.", "values": {"filled_shells": {"Rb 4p": {"electrons_per_atom": 6.0, "centre_eV": -8.8, "lower_mark_eV": -8.9, "upper_mark_eV": -8.7}, "U 6d": {"electrons_per_atom": 1.7, "centre_eV": -3.36, "lower_mark_eV": -5.5, "upper_mark_eV": -1.7}, "U 5f": {"electrons_per_atom": 2.5, "centre_eV": -1.99, "lower_mark_eV": -3.9, "upper_mark_eV": -0.7}, "Sb 5s": {"electrons_per_atom": 0.7, "centre_eV": -7.95, "lower_mark_eV": -10.2, "upper_mark_eV": -5.2}, "Sb 5p": {"electrons_per_atom": 1.0, "centre_eV": -4.51, "lower_mark_eV": -6.5, "upper_mark_eV": -2.3}, "O 2p": {"electrons_per_atom": 4.9, "centre_eV": -2.1, "lower_mark_eV": -5.3, "upper_mark_eV": -0.5}}, "states_at_the_fermi_level_per_eV_per_atom": 0.36, "mean_states_per_eV_per_atom_in_ranges_from_the_fermi_level": {"−1.5 to 0 eV": 0.95, "−0.3 to 0 eV": 0.51, "0 to 0.3 eV": 0.18, "0 to 1.5 eV": 0.037}, "shares_at_the_fermi_level_percent": {"O 2p": 93, "U 5f": 2, "the rest": 4}, "states_at_the_fermi_level_per_eV_per_atom_of_its_element": {"U 6d": 0.012, "U 5f": 0.16, "Sb 5s": 0.004, "Sb 5p": 0.01, "O 2p": 0.51}}, "structure": {"cell": {"a": 7.288, "c": 18.981}, "sites": [["Rb", "6c", 0, 0, 0.3904], ["U", "3a", 0, 0, 0], ["Sb", "9d", 0.5, 0, 0.5], ["O", "18h", 0.1312, 0.8688, 0.9357], ["O", "18h", 0.1322, 0.8678, 0.1869]], "relaxed_in": "r²SCAN", "starting_structure": "a calculated one from the Alexandria database"}, "ground_state": {"method": "r²SCAN", "program": "our DFT code", "energy_above_hull_meV_per_atom": 50, "magnetic_order": "ferromagnetic", "kind_of_order_is_decided_in_this_method": false}, "notes_on_the_results": {"notes": ["Within 1.5 eV of the Fermi level the density of states, per eV and atom and averaged over about 0.1 eV, is highest (1.29) at the lower end of that range. Within 1.5 eV of the Fermi level it is lowest (0.000) at +1.20 eV.", "The remaining notes are on the crystal's structure and ground state.", "The magnetic order is undecided, since the lowest states are too close to rank with confidence.", "The ground state's Fermi level lies about 0.2 eV below a gap of about 2.0 eV, with 1 hole between them for every 18 atoms.", "Spin–orbit coupling takes the ground state's density of states at the Fermi level from 0.36 to 0.44 per eV per atom."]}, "run_times": {"this_property": ["Our DFT code, r²SCAN single point with density of states (18 atoms, 6×6×6 k-mesh, 11×11×11 k-mesh for the density of states, spin-polarised): 87 s on 16 vCPUs (Intel Xeon)."]}}